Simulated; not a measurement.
{"formula": "SrCa3Hf4O12", "space_group": "Pm", "property": "Raman spectrum", "method": {"name": "harmonic modes at Γ, from force constants, Born charges and Raman tensors by perturbation theory in r²SCAN, with Placzek's formula for a powder's areas at 532 nm and 300 K, off resonance", "program": "The DFT code, with our own scripts for the modes, their symmetries and their areas", "known_error": "In our tests on 40 insulators, half of 110 measured Raman lines were met within 1.4%, and nine in ten within 7%; the line of largest area was the one that is measured strongest in 8 of 10 crystals (whose spectra we took from memory), and no efficiency was set against a measured one."}, "notes": ["Strongest means of largest area. Widths aren't calculated, and a narrow line may stand taller.", "Only a few kinds of bond are examined in naming a mode's motion, so it may also stretch others.", "Polar modes are given at their transverse frequencies, with only the Raman area that is scattered within about 15 cm⁻¹ of those. Their longitudinal and oblique waves scatter at other frequencies, and are left out of the lines, the total and the shares.", "Stability away from Γ wasn't calculated.", "The values leave out spin–orbit coupling.", "The remaining notes are on the crystal's structure and ground state.", "The gap in r²SCAN is typically 20 to 30% too narrow, by our tests."], "values": {"lines_allowed_by_symmetry": 57, "strongest_line_cm-1": 438, "strongest_line_percent_of_area": 15, "strongest_line_efficiency_1e-9_per_cm_per_sr": 24, "total_efficiency_1e-9_per_cm_per_sr": 160, "lines": [{"frequency_cm-1": 87, "symmetry": "A″", "area_percent_of_strongest": "<1", "kinetic_energy_and_motion": "Hf 78%, O 17%"}, {"frequency_cm-1": 91, "symmetry": "A″", "area_percent_of_strongest": "<1", "kinetic_energy_and_motion": "Hf 72%, O 22%"}, {"frequency_cm-1": 108, "symmetry": "A′", "area_percent_of_strongest": "<1", "kinetic_energy_and_motion": "Hf 47%, Ca 22%, Sr 21%"}, {"frequency_cm-1": 108, "symmetry": "A′", "area_percent_of_strongest": "<1", "kinetic_energy_and_motion": "Hf 41%, Sr 32%, Ca 21%"}, {"frequency_cm-1": 112, "symmetry": "A″", "area_percent_of_strongest": "<1", "kinetic_energy_and_motion": "Hf 98%"}, {"frequency_cm-1": 127, "symmetry": "A′", "area_percent_of_strongest": 14, "kinetic_energy_and_motion": "O 71%, Ca 25%"}, {"frequency_cm-1": 128, "symmetry": "A″", "area_percent_of_strongest": 3, "kinetic_energy_and_motion": "Ca 41%, O 30%, Hf 25%"}, {"frequency_cm-1": 144, "symmetry": "A″", "area_percent_of_strongest": 1, "kinetic_energy_and_motion": "Sr 55%, Ca 26%, Hf 15%"}, {"frequency_cm-1": 151, "symmetry": "A′", "area_percent_of_strongest": 3, "kinetic_energy_and_motion": "Sr 42%, Ca 30%, Hf 23%"}, {"frequency_cm-1": 157, "symmetry": "A′", "area_percent_of_strongest": 4, "kinetic_energy_and_motion": "Sr 38%, Hf 28%, O 22%"}, {"frequency_cm-1": 159, "symmetry": "A″", "area_percent_of_strongest": 7, "kinetic_energy_and_motion": "Ca 68%, O 16%"}, {"frequency_cm-1": 170, "symmetry": "A′", "area_percent_of_strongest": 2, "kinetic_energy_and_motion": "Hf 44%, Ca 32%"}, {"frequency_cm-1": 176, "symmetry": "A″", "area_percent_of_strongest": 8, "kinetic_energy_and_motion": "O 70%"}, {"frequency_cm-1": 177, "symmetry": "A′", "area_percent_of_strongest": 3, "kinetic_energy_and_motion": "Ca 63%, Hf 25%"}, {"frequency_cm-1": 185, "symmetry": "A′", "area_percent_of_strongest": 2, "kinetic_energy_and_motion": "Hf 58%, O 21%, Ca 17%"}, {"frequency_cm-1": 187, "symmetry": "A″", "area_percent_of_strongest": 3, "kinetic_energy_and_motion": "Hf 58%, O 37%"}, {"frequency_cm-1": 189, "symmetry": "A′", "area_percent_of_strongest": 9, "kinetic_energy_and_motion": "Ca 54%, O 23%, Hf 17%"}, {"frequency_cm-1": 195, "symmetry": "A″", "area_percent_of_strongest": 4, "kinetic_energy_and_motion": "O 53%, Hf 41%"}, {"frequency_cm-1": 200, "symmetry": "A′", "area_percent_of_strongest": 57, "kinetic_energy_and_motion": "Ca 52%, O 38%"}, {"frequency_cm-1": 207, "symmetry": "A″", "area_percent_of_strongest": 11, "kinetic_energy_and_motion": "O 44%, Ca 26%, Hf 22%"}, {"frequency_cm-1": 214, "symmetry": "A′", "area_percent_of_strongest": 9, "kinetic_energy_and_motion": "O 55%, Ca 32%"}, {"frequency_cm-1": 219, "symmetry": "A″", "area_percent_of_strongest": 5, "kinetic_energy_and_motion": "Hf 36%, O 32%, Ca 30%"}, {"frequency_cm-1": 231, "symmetry": "A′", "area_percent_of_strongest": 4, "kinetic_energy_and_motion": "O 54%, Ca 28%, Hf 15%"}, {"frequency_cm-1": 239, "symmetry": "A″", "area_percent_of_strongest": 4, "kinetic_energy_and_motion": "Hf 42%, Ca 30%, O 28%"}, {"frequency_cm-1": 239, "symmetry": "A′", "area_percent_of_strongest": 8, "kinetic_energy_and_motion": "O 53%, Hf 27%, Ca 19%"}, {"frequency_cm-1": 244, "symmetry": "A′", "area_percent_of_strongest": 47, "kinetic_energy_and_motion": "Ca 55%, O 30%"}, {"frequency_cm-1": 252, "symmetry": "A′", "area_percent_of_strongest": 2, "kinetic_energy_and_motion": "O 59%, Ca 24%, Hf 16%"}, {"frequency_cm-1": 252, "symmetry": "A′", "area_percent_of_strongest": 9, "kinetic_energy_and_motion": "O 72%, Hf 19%"}, {"frequency_cm-1": 281, "symmetry": "A′", "area_percent_of_strongest": 6, "kinetic_energy_and_motion": "Ca 50%, Hf 24%, O 22%"}, {"frequency_cm-1": 290, "symmetry": "A′", "area_percent_of_strongest": 36, "kinetic_energy_and_motion": "O 98%"}, {"frequency_cm-1": 299, "symmetry": "A″", "area_percent_of_strongest": 2, "kinetic_energy_and_motion": "O 80%"}, {"frequency_cm-1": 306, "symmetry": "A″", "area_percent_of_strongest": 2, "kinetic_energy_and_motion": "O 80%"}, {"frequency_cm-1": 316, "symmetry": "A″", "area_percent_of_strongest": 2, "kinetic_energy_and_motion": "O 87%"}, {"frequency_cm-1": 318, "symmetry": "A′", "area_percent_of_strongest": 2, "kinetic_energy_and_motion": "O 73%"}, {"frequency_cm-1": 340, "symmetry": "A′", "area_percent_of_strongest": 21, "kinetic_energy_and_motion": "O 87%"}, {"frequency_cm-1": 346, "symmetry": "A′", "area_percent_of_strongest": 33, "kinetic_energy_and_motion": "O 88%"}, {"frequency_cm-1": 353, "symmetry": "A′", "area_percent_of_strongest": 7, "kinetic_energy_and_motion": "O 96%"}, {"frequency_cm-1": 354, "symmetry": "A″", "area_percent_of_strongest": 13, "kinetic_energy_and_motion": "O 88%"}, {"frequency_cm-1": 381, "symmetry": "A′", "area_percent_of_strongest": 3, "kinetic_energy_and_motion": "O 87%"}, {"frequency_cm-1": 386, "symmetry": "A′", "area_percent_of_strongest": "<1", "kinetic_energy_and_motion": "O 86%"}, {"frequency_cm-1": 423, "symmetry": "A′", "area_percent_of_strongest": 17, "kinetic_energy_and_motion": "O 98%"}, {"frequency_cm-1": 433, "symmetry": "A″", "area_percent_of_strongest": 17, "kinetic_energy_and_motion": "O 99%"}, {"frequency_cm-1": 438, "symmetry": "A′", "area_percent_of_strongest": 100, "kinetic_energy_and_motion": "O 99%"}, {"frequency_cm-1": 461, "symmetry": "A′", "area_percent_of_strongest": 5, "kinetic_energy_and_motion": "O 86%"}, {"frequency_cm-1": 469, "symmetry": "A′", "area_percent_of_strongest": 34, "kinetic_energy_and_motion": "O 100%"}, {"frequency_cm-1": 486, "symmetry": "A″", "area_percent_of_strongest": "<1", "kinetic_energy_and_motion": "O 99%; stretches Hf–O"}, {"frequency_cm-1": 498, "symmetry": "A″", "area_percent_of_strongest": 1, "kinetic_energy_and_motion": "O 99%; stretches Hf–O"}, {"frequency_cm-1": 515, "symmetry": "A′", "area_percent_of_strongest": "<1", "kinetic_energy_and_motion": "O 99%; stretches Hf–O"}, {"frequency_cm-1": 518, "symmetry": "A″", "area_percent_of_strongest": "<1", "kinetic_energy_and_motion": "O 99%; stretches Hf–O"}, {"frequency_cm-1": 525, "symmetry": "A″", "area_percent_of_strongest": 2, "kinetic_energy_and_motion": "O 99%; stretches Hf–O"}, {"frequency_cm-1": 539, "symmetry": "A′", "area_percent_of_strongest": 2, "kinetic_energy_and_motion": "O 99%; stretches Hf–O"}, {"frequency_cm-1": 578, "symmetry": "A″", "area_percent_of_strongest": 57, "kinetic_energy_and_motion": "O 100%; stretches Hf–O"}, {"frequency_cm-1": 585, "symmetry": "A″", "area_percent_of_strongest": 44, "kinetic_energy_and_motion": "O 100%; stretches Hf–O"}, {"frequency_cm-1": 588, "symmetry": "A′", "area_percent_of_strongest": 36, "kinetic_energy_and_motion": "O 100%; stretches Hf–O"}, {"frequency_cm-1": 737, "symmetry": "A″", "area_percent_of_strongest": "<1", "kinetic_energy_and_motion": "O 98%; stretches Hf–O"}, {"frequency_cm-1": 775, "symmetry": "A′", "area_percent_of_strongest": "<1", "kinetic_energy_and_motion": "O 100%; stretches Hf–O"}, {"frequency_cm-1": 798, "symmetry": "A″", "area_percent_of_strongest": "<1", "kinetic_energy_and_motion": "O 100%; stretches Hf–O"}], "optical_modes_by_where_symmetry_allows_them": {"Raman and infrared": "32A′ + 25A″"}, "mean_electronic_permittivity": 4.09}, "structure": {"cell": {"a": 5.61, "b": 8.022, "c": 5.752, "beta": 89.91}, "sites": [["Sr", "1a", -0.0015, 0, -0.0039], ["Ca", "1a", 0.4754, 0, 0.5063], ["Ca", "1b", 0.4986, 0.5, 0.415], ["Ca", "1b", 0.9782, 0.5, 0.9064], ["Hf", "2c", 0.4884, 0.2531, 0.9591], ["Hf", "2c", 0.9896, 0.2522, 0.4565], ["O", "1a", 0.5664, 0, 0.9201], ["O", "1a", 0.8894, 0, 0.4405], ["O", "1b", 0.0891, 0.5, 0.4894], ["O", "1b", 0.3858, 0.5, 1.0015], ["O", "2c", 0.1965, 0.2093, 0.7491], ["O", "2c", 0.2914, 0.1982, 0.2582], ["O", "2c", 0.6947, 0.3063, 0.6648], ["O", "2c", 0.7904, 0.3024, 0.1591]], "relaxed_in": "r²SCAN", "starting_structure": "a calculated one from the Materials Project"}, "ground_state": {"method": "r²SCAN", "program": "dft", "energy_above_hull_meV_per_atom": 8, "magnetic_order": "none"}, "notes_on_the_results": {"notes": ["In the vibration at 438 cm⁻¹, with the largest move of an atom taken as 0.1 Å, the first-order changes of length include −0.03 to +0.03 Å for Hf–O (2.07 to 2.10 Å long, and changing most at 2.09), −0.07 to +0.10 Å for Ca–O (2.34 to 2.78 Å long, and changing most at 2.34) and −0.04 to +0.09 Å for Sr–O (2.46 to 2.85 Å long, and changing most at 2.46).", "For the three strongest lines, the sites with at least 15% of the kinetic energy are: O7 (25%) and O8 (15%) in the A′ line at 438 cm⁻¹; Ca3 (27%) and Ca1 (23%) in the A′ line at 200 cm⁻¹; O7 (33%) and O6 (28%) in the A″ line at 578 cm⁻¹. An element's sites are numbered in the structure's order."]}, "run_times": {"this_property": ["r²SCAN DFPT Γ-point phonons, permittivity and Born charges with their ground state (20 atoms, 36 k-points, further k-points of its own for the field's response): 93 s on 16 vCPUs (AMD EPYC).", "r²SCAN DFPT Raman tensors and χ⁽²⁾ with their ground state (20 atoms, 18 k-points, 48-point k-mesh for the density and further k-points of its own for the field's response): 6.7 min on 16 vCPUs (Intel Xeon).", "Together these used 2.2 vCPU-hours."]}}